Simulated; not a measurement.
{"formula": "BiCuOSe", "space_group": "P4/nmm", "property": "point defect", "of": {"defect": "O vacancy"}, "method": {"name": "r²SCAN supercell at one k-point, searched from several starting structures in PBEsol, corrected for its size, and set against HSE06's band edges", "program": "VASP 6.6.1, with our DFT code for the band edges and the permittivity, and pydefect 0.10.1 for the correction", "known_error": "Seven anion vacancies' levels were 0.6 eV from measured ones on average; formation energies were 0.5 eV off for Schottky and Frenkel pairs, nearly all in halides, and a like calculation of neutral oxygen vacancies was 0.8 eV off."}, "notes": ["Charges from +2 to 0 were calculated, in a supercell of 64 atoms whose images lie 11.1 Å apart. There, at one mean-value k-point, away from Γ, VASP relaxed five defect structures with PBEsol, and then, with r²SCAN, the best at each charge that the defect held. A relaxation stops, often at its first step in the second functional, once it is predicted to gain under 4 meV more in the first or 8 meV in the second, and that gain is counted. One that runs out of steps may have up to 50 meV left. The size correction (after Kumagai and Oba) uses a static permittivity of 40 to 136 by axis.", "O₂ is taken as no richer than at 1000 K and 1 bar, and all else is at 0 K.", "The remaining notes are on the crystal's structure and ground state.", "The ground state's two gaps alone don't show whether spin–orbit coupling has inverted the bands.", "r²SCAN puts Cu's and Ag's filled d levels too high, so such a compound's gap is typically 0.6 to 1.1 eV too narrow, and can close.", "With spin–orbit coupling a gap in r²SCAN is usually too narrow, unless the bands are inverted, so it needn't be nearer the real one than the gap without."], "caution": "Some of these results are doubtful; see the notes after them.", "structure": {"origin_choice": 2, "cell": {"a": 3.916, "c": 9.035}, "sites": [["Bi", "2c", 0.25, 0.25, 0.3612], ["Cu", "2a", 0.75, 0.25, 0], ["O", "2b", 0.75, 0.25, 0.5], ["Se", "2c", 0.25, 0.25, 0.8276]], "relaxed_in": "r²SCAN", "starting_structure": "a calculated one from the Materials Project"}, "values": {"host_band_gap_eV": 1.13, "stable_charges": [0], "further_charges_may_be_stable": true, "transition_levels": [], "formation_energy_with_fermi_level_at_valence_band_top_eV": {"0": 1.44}, "formation_energy_with_fermi_level_in_mid_gap_eV": 1.44, "growth_for_these_energies": {"favours_the_defect": "most", "chemical_potentials_from_elements_at_0_K_eV": {"O": -2.09}, "in_equilibrium_with": ["elemental Cu", "solid Bi₂O₂Se from the Materials Project", "solid Bi₂Se₃ from the Materials Project"]}, "opposite_growth": {"chemical_potentials_from_elements_at_0_K_eV": {"O": -1.52}, "in_equilibrium_with": ["solid Cu₃Se₂ from the Materials Project", "solid Bi₂O₂Se from the Materials Project", "solid Bi₂CuO₄ from the Materials Project"], "adds_to_formation_energy_eV": 0.57}}, "ground_state": {"method": "r²SCAN", "program": "our DFT code", "energy_above_hull_meV_per_atom": 0, "magnetic_order": "none"}, "notes_on_the_results": {"notes": ["Aligned by the mean electrostatic potential, HSE06's valence-band top lies 0.55 eV below r²SCAN's, and its conduction-band bottom 0.05 eV above r²SCAN's, whose gap is 0.54 eV with the supercell's settings. These values leave out spin–orbit coupling, which narrows the ground state's gap by 0.35 eV. Unless it is said below, a deep level stays put while those edges move, so its depth changes by that edge's shift.", "The defect is neutral at every Fermi level, with no level in the gap.", "At a charge of 0, its 4 nearest Bi (at first 2.33 Å away) move about 0.05 Å inwards, and its 4 nearest O (at first 2.77 Å away) move about 0.05 Å outwards.", "No run was made at a negative charge, since the search stops where PBEsol shows no level of the defect's own for more electrons, so such a state isn't ruled out."]}, "run_times": {"this_property": ["Our DFT code, r²SCAN single point (8 atoms, 64 k-points): 7 s on 4 vCPUs (Intel Xeon).", "Our DFT code, r²SCAN single point (8 atoms, 256 k-points): 6 s on 4 vCPUs (Intel Xeon).", "Our DFT code, HSE06 single point with band energies (8 atoms, 147 k-points, bands at 6 k-points): 1.7 min on 16 vCPUs (Intel Xeon).", "Our DFT code, r²SCAN single point with band energies (8 atoms, 128 k-points, bands at 4 k-points): 8 s on 4 vCPUs (Intel Xeon).", "Our DFT code, r²SCAN DFPT Γ-point phonons, permittivity and Born charges with their ground state (8 atoms, 256 k-points, 1,014-point k-mesh for the density and further k-points of its own for the field's response): 2.1 min on 4 vCPUs (AMD EPYC 9R45).", "Our DFT code, r²SCAN DFPT Γ-point phonons with their ground state (8 atoms, 1,152 k-points): 6 s on one H100 GPU.", "pydefect, finite-size charge corrections, 3 runs: 2 to 4 s each on 4 vCPUs (AMD EPYC), summing to 9 s.", "Its runs, timed or not, include those on the perfect crystal, and any on an element, but not those behind its hull of competing phases."]}}